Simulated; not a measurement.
{"material": "amorphous Dy₁O₁.₀₉N₀.₂₇ on GaN", "family": "amorphous insulators on GaN and silicon carbide", "design": {"channel": "GaN", "host": "Dy", "guest": null, "share": 0.2, "nitrogen": 0.2}, "what": "one cell of amorphous Dy₁O₁.₀₉N₀.₂₇", "formula": "Dy41N11O45", "method": "Quenched from the melt with the learned potential PET-MAD, which also gave the vibrations, and relaxed with its cell in r²SCAN (our DFT code). The gap with vibrations is from one snapshot, so its difference from the gap at rest is noisy. A gap is at Γ. It passes over one filled level for every 20 anions, and up to as many empty ones that are spread over fewer than ten atoms. The optical permittivity is from r²SCAN in VASP.", "check_against_measurements": {"summary": "Barriers for holes were compared with 18 photoemission values from three groups, mostly of simple oxides on GaN. A change of insulator within one group's values was 0.63 eV off, against 1.03 eV for predicting no change, but among the metal oxides alone it was hardly better than predicting no change. Barriers for electrons failed the same check (1.6 eV off, no better than no change), and oxynitrides, the interface's own dipole and the other properties are unchecked.", "properties": {"barrier for holes": {"bar": "missed, with an error in a change of 0.63 eV, where 0.5 was allowed and predicting no change gives 1.03", "least_change_taken_as_resolved": "0.65 eV"}}, "failed": {"barrier for electrons": "an error in a change of 1.63 eV, against a bar of 0.50 and 1.60 for predicting no change"}}, "known_limit": "Against 12 measured cases on GaN and SiC, ten of this method's conduction edges were within about 0.8 eV, as often high as low. MgO's was about 3 eV too low, and that of an oxide of Al and Ti 1.5 eV too high. So a change in the barrier for electrons between insulators was no better than predicting none. Where our DFT code holds a lanthanide's 4f shell in the core, it uses pslibrary's PAW files with an added f projector. That projector was set by agreement with VASP, so a repeat in VASP isn't wholly independent.", "caveats": ["The learned potential treated Dy as Y. DFT has Dy with its 4f shell in the core, so the edges leave out any 4f levels.", "By our own rule, a cell is partly crystallised if its cations' strongest Bragg peak is over half a perfect crystal's. Glassy ones have 0.15 to 0.4 of it, and some lie between.", "The hybrid's gaps of these glasses can miss those of real films by about 2 eV either way. Silica's is 9.9 eV against a measured 8.9 (Afanas'ev and Stesmans, 2000), and MgO's barriers on GaN are 2.3 eV for holes and 0.1 for electrons, against a measured 1.2 and 2.8 (Supardan and colleagues, 2019)."], "quench_ps": 13.8, "partly_crystallised": false, "density_g_cm3": 8.181, "optical_permittivity_zz": 4.376, "gap_ev": {"r2scan": 2.602, "hse06": 3.351, "dielectric_dependent_pbe0": 3.91, "dielectric_dependent_pbe0_with_vibrations": 3.809}, "cations": {"Dy": {"anions_around": 5.927, "median_bond_angstrom": 2.31}}, "largest_force_left_ev_angstrom": 0.027, "structure_from_learned_potential": {"lattice_angstrom": [[11.554, 0.0, 0.0], [0.0, 11.554, 0.0], [0.0, 0.0, 11.554]], "sites_fractional": [["O", 0.1825, 0.8071, 0.7117], ["Dy", 0.877, 0.6261, 0.858], ["O", 0.6625, 0.0644, 0.7807], ["Dy", 0.0213, 0.1564, 0.5612], ["Dy", 0.3618, 0.4432, 0.6184], ["O", 0.2804, 0.0211, 0.1215], ["O", 0.5432, 0.3434, 0.0184], ["Dy", 0.395, 0.9395, 0.2457], ["O", 0.3471, 0.0693, 0.639], ["O", 0.2325, 0.7736, 0.9479], ["O", 0.5122, 0.6036, 0.2632], ["O", 0.2539, 0.5181, 0.0817], ["N", 0.7356, 0.3247, 0.7815], ["O", 0.0637, 0.9747, 0.4846], ["Dy", 0.8117, 0.4487, 0.6226], ["Dy", 0.7364, 0.1753, 0.6347], ["O", 0.9118, 0.0612, 0.7039], ["O", 0.1211, 0.2357, 0.7144], ["Dy", 0.9029, 0.8401, 0.1177], ["Dy", 0.0849, 0.3868, 0.4437], ["N", 0.7912, 0.877, 0.2949], ["O", 0.7522, 0.143, 0.2818], ["Dy", 0.6491, 0.9937, 0.4117], ["Dy", 0.067, 0.8621, 0.8586], ["Dy", 0.1069, 0.4278, 0.7736], ["O", 0.7549, 0.6446, 0.1842], ["N", 0.9827, 0.2492, 0.9846], ["Dy", 0.5134, 0.975, 0.6919], ["O", 0.9503, 0.4628, 0.3327], ["O", 0.2124, 0.7449, 0.4894], ["O", 0.7306, 0.5823, 0.484], ["O", 0.2197, 0.3199, 0.9157], ["Dy", 0.3318, 0.7182, 0.7771], ["Dy", 0.4091, 0.1643, 0.4729], ["O", 0.4354, 0.0823, 0.8702], ["Dy", 0.6389, 0.7881, 0.2131], ["Dy", 0.2967, 0.1848, 0.7887], ["O", 0.7577, 0.5039, 0.9683], ["O", 0.5057, 0.1009, 0.3071], ["Dy", 0.633, 0.5085, 0.1228], ["Dy", 0.1188, 0.651, 0.0561], ["O", 0.0493, 0.9701, 0.223], ["N", 0.9385, 0.328, 0.5529], ["O", 0.9767, 0.74, 0.9711], ["N", 0.6696, 0.3767, 0.2561], ["Dy", 0.8808, 0.8953, 0.5851], ["Dy", 0.0158, 0.1381, 0.8391], ["O", 0.7034, 0.1638, 0.0135], ["N", 0.9552, 0.9845, 0.9729], ["O", 0.9621, 0.5406, 0.7122], ["Dy", 0.7709, 0.0088, 0.9301], ["Dy", 0.1666, 0.1185, 0.3251], ["Dy", 0.113, 0.3657, 0.0623], ["O", 0.9962, 0.198, 0.3636], ["N", 0.6897, 0.6431, 0.7659], ["Dy", 0.5804, 0.4567, 0.4124], ["O", 0.4743, 0.5808, 0.5471], ["Dy", 0.3915, 0.716, 0.4211], ["Dy", 0.3877, 0.6658, 0.1291], ["O", 0.9652, 0.7372, 0.473], ["Dy", 0.3548, 0.9385, 0.9685], ["O", 0.688, 0.8788, 0.5838], ["Dy", 0.8982, 0.036, 0.3234], ["Dy", 0.247, 0.9216, 0.5686], ["O", 0.2752, 0.5382, 0.7859], ["Dy", 0.106, 0.0766, 0.0702], ["Dy", 0.5921, 0.7541, 0.9295], ["Dy", 0.5683, 0.2156, 0.8717], ["Dy", 0.8252, 0.3075, 0.3657], ["Dy", 0.6092, 0.212, 0.1828], ["Dy", 0.8677, 0.6339, 0.3366], ["O", 0.529, 0.8455, 0.364], ["O", 0.1688, 0.4898, 0.5823], ["N", 0.2866, 0.7651, 0.2595], ["Dy", 0.6264, 0.7018, 0.5957], ["Dy", 0.6156, 0.4825, 0.8343], ["O", 0.5724, 0.1002, 0.5533], ["N", 0.4366, 0.3384, 0.7726], ["Dy", 0.0745, 0.6726, 0.6094], ["N", 0.5013, 0.5889, 0.9687], ["N", 0.4832, 0.8388, 0.0893], ["O", 0.2991, 0.0029, 0.4016], ["O", 0.7334, 0.8483, 0.022], ["Dy", 0.3693, 0.4381, 0.9384], ["O", 0.4649, 0.8432, 0.8301], ["O", 0.0142, 0.7077, 0.2123], ["O", 0.1599, 0.2288, 0.1776], ["O", 0.4334, 0.35, 0.47], ["Dy", 0.1153, 0.8118, 0.3371], ["O", 0.8237, 0.0664, 0.4964], ["O", 0.2049, 0.2293, 0.4697], ["Dy", 0.8122, 0.3217, 0.965], ["O", 0.9471, 0.785, 0.7284], ["O", 0.6997, 0.3346, 0.5106], ["O", 0.4185, 0.8181, 0.602], ["O", 0.0373, 0.5115, 0.9457], ["O", 0.1805, 0.0378, 0.8827]]}, "structure_after_r2scan": {"lattice_angstrom": [[11.527, -0.033, 0.057], [-0.033, 11.545, 0.144], [0.057, 0.144, 11.497]], "sites_fractional": [["O", 0.1805, 0.8054, 0.7126], ["Dy", 0.8782, 0.6268, 0.8569], ["O", 0.6618, 0.0645, 0.7796], ["Dy", 0.0212, 0.1531, 0.5616], ["Dy", 0.3604, 0.4428, 0.6182], ["O", 0.284, 0.0205, 0.117], ["O", 0.5461, 0.3438, 0.0164], ["Dy", 0.3961, 0.9392, 0.2438], ["O", 0.347, 0.0697, 0.638], ["O", 0.2309, 0.7736, 0.9466], ["O", 0.5152, 0.6057, 0.2637], ["O", 0.253, 0.517, 0.0826], ["N", 0.7369, 0.3233, 0.7824], ["O", 0.0635, 0.9738, 0.4842], ["Dy", 0.8123, 0.4451, 0.6244], ["Dy", 0.7373, 0.1736, 0.6328], ["O", 0.9131, 0.0551, 0.706], ["O", 0.1234, 0.2369, 0.713], ["Dy", 0.901, 0.8394, 0.1176], ["Dy", 0.0846, 0.3858, 0.4461], ["N", 0.7887, 0.8807, 0.2938], ["O", 0.7518, 0.1461, 0.2816], ["Dy", 0.6498, 0.994, 0.4102], ["Dy", 0.0639, 0.8645, 0.8571], ["Dy", 0.107, 0.4264, 0.7756], ["O", 0.7574, 0.6471, 0.1842], ["N", 0.9817, 0.254, 0.9798], ["Dy", 0.512, 0.9766, 0.6922], ["O", 0.9499, 0.4635, 0.3346], ["O", 0.2126, 0.7462, 0.4914], ["O", 0.7304, 0.5826, 0.485], ["O", 0.22, 0.3177, 0.9174], ["Dy", 0.3308, 0.7175, 0.7771], ["Dy", 0.41, 0.1649, 0.4705], ["O", 0.4359, 0.0791, 0.8658], ["Dy", 0.6376, 0.7867, 0.2149], ["Dy", 0.296, 0.1842, 0.7886], ["O", 0.7586, 0.504, 0.9683], ["O", 0.5059, 0.1009, 0.3064], ["Dy", 0.6356, 0.512, 0.1238], ["Dy", 0.1171, 0.6505, 0.0558], ["O", 0.0534, 0.9725, 0.2252], ["N", 0.9359, 0.3235, 0.555], ["O", 0.9752, 0.7401, 0.9709], ["N", 0.6696, 0.3777, 0.2564], ["Dy", 0.8815, 0.8933, 0.5823], ["Dy", 0.0136, 0.1399, 0.8386], ["O", 0.7022, 0.1608, 0.0147], ["N", 0.9549, 0.9848, 0.9773], ["O", 0.9606, 0.5379, 0.7129], ["Dy", 0.7702, 0.009, 0.9296], ["Dy", 0.1656, 0.1191, 0.3263], ["Dy", 0.1122, 0.3661, 0.0614], ["O", 0.9961, 0.2006, 0.3639], ["N", 0.6879, 0.645, 0.7658], ["Dy", 0.5816, 0.4572, 0.4142], ["O", 0.4752, 0.58, 0.5492], ["Dy", 0.3916, 0.718, 0.4259], ["Dy", 0.3862, 0.6635, 0.1327], ["O", 0.965, 0.7362, 0.4736], ["Dy", 0.354, 0.9343, 0.9663], ["O", 0.6877, 0.88, 0.5818], ["Dy", 0.8979, 0.0385, 0.3189], ["Dy", 0.2463, 0.9225, 0.5683], ["O", 0.2758, 0.5359, 0.7862], ["Dy", 0.1104, 0.077, 0.0688], ["Dy", 0.5916, 0.7549, 0.929], ["Dy", 0.5678, 0.2155, 0.8709], ["Dy", 0.8256, 0.3081, 0.3668], ["Dy", 0.6084, 0.2142, 0.1826], ["Dy", 0.8688, 0.6335, 0.3384], ["O", 0.5294, 0.8454, 0.3664], ["O", 0.1675, 0.4894, 0.5825], ["N", 0.2892, 0.7663, 0.2618], ["Dy", 0.6266, 0.7018, 0.5939], ["Dy", 0.6164, 0.4833, 0.8373], ["O", 0.5739, 0.1022, 0.5512], ["N", 0.4381, 0.3389, 0.7736], ["Dy", 0.0745, 0.6726, 0.6109], ["N", 0.4998, 0.5893, 0.9698], ["N", 0.4833, 0.8366, 0.0885], ["O", 0.3001, 0.0035, 0.4001], ["O", 0.733, 0.8475, 0.021], ["Dy", 0.3703, 0.4366, 0.94], ["O", 0.4639, 0.8412, 0.8297], ["O", 0.0159, 0.7085, 0.2137], ["O", 0.1611, 0.2266, 0.1746], ["O", 0.4313, 0.3517, 0.4691], ["Dy", 0.1163, 0.8126, 0.3363], ["O", 0.8268, 0.0672, 0.4953], ["O", 0.2035, 0.2293, 0.4698], ["Dy", 0.8085, 0.3203, 0.9667], ["O", 0.9464, 0.7831, 0.7286], ["O", 0.6988, 0.3353, 0.5119], ["O", 0.4155, 0.819, 0.603], ["O", 0.04, 0.5155, 0.9436], ["O", 0.179, 0.0393, 0.8805]]}, "run_times": ["r²SCAN and HSE06 on the channel's crystal in our DFT code (4 atoms): 11 s on 16 vCPUs (Intel Xeon).", "melt, quench and vibrations of the glass with PET-MAD, 6 runs (97 atoms): 1,680 to 1,815 s each on 4 vCPUs (AMD EPYC).", "r²SCAN relaxation of the glass in our DFT code, 6 runs (97 atoms): 115 to 648 s each on 16 vCPUs (AMD EPYC, Intel Xeon).", "levels of the glass in our DFT code, once with HSE06 and twice with dielectric-dependent PBE0, 6 runs (97 atoms): 254 to 353 s each on 16 vCPUs (AMD EPYC).", "melt and quench of the insulator on the channel with PET-MAD, 10 runs (280 atoms): 1,324 to 10,022 s each on 16 vCPUs (AMD EPYC, Intel Xeon).", "r²SCAN relaxation of the stack in our DFT code, 10 runs (370 atoms): 465 to 1,111 s each on 16 vCPUs (AMD EPYC, Intel Xeon)."]}